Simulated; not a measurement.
{"formula": "CaTeF6", "space_group": "Fm-3m", "property": "refractive index and optical absorption", "method": {"name": "r²SCAN with spin–orbit coupling, by independent particles, with the shift that would give HSE06's gap without the coupling, and without excitons, local fields or phonons", "program": "dft", "known_error": "In our tests it missed 15 measured gaps of compounds of Tl, Pb or Bi by 0.4 eV on average, mostly too low, and eight refractive indices were 4% too high."}, "notes": ["Each transition is smeared by 0.1 eV, which limits how well an onset is placed.", "The onsets rest on HSE06's gap, which is too narrow in such halides, and leave out excitons, which lower a real edge and so take back part of that error. In our tests on five, that gap lay from 1.5 eV under the measured edge of absorption to 0.3 above it.", "The remaining notes are on the crystal's structure and ground state.", "The gap of a halide in r²SCAN is typically 25 to 35% too narrow, by our tests.", "With spin–orbit coupling a gap in r²SCAN is usually too narrow, so it needn't be nearer the real one than the gap without."], "structure": {"cell": {"a": 8.66}, "sites": [["Ca", "4a", 0, 0, 0], ["Te", "4b", 0.5, 0.5, 0.5], ["F", "24e", 0.2602, 0, 0]], "relaxed_in": "r²SCAN", "starting_structure": "a calculated one, made by putting other elements into a structure from the Materials Project or the Crystallography Open Database and relaxing it with the learned potential PET-OMat"}, "values": {"refractive_index_at_long_wavelengths": 1.51, "electronic_permittivity": 2.28, "refractive_index_at_589_nm": 1.53, "abbe_number": 29, "onset_of_direct_absorption_at_1_per_μm_eV": 5.4, "onset_above_band_gap_eV": 0.0, "onset_of_direct_absorption_at_10_per_μm_eV": 5.46, "direct_absorption_at_589_nm_per_μm": 0, "efficiency_of_an_ideal_solar_cell_0.5_μm_thick_by_direct_absorption_percent": 0.0}, "ground_state": {"method": "r²SCAN", "program": "dft", "energy_above_hull_meV_per_atom": 105, "magnetic_order": "none"}, "notes_on_the_results": {"notes": ["Every transition is moved up by 0.88 eV, which without the coupling would make the least direct gap 5.75 eV, as in HSE06. The coupling narrows r²SCAN's least direct gap by 0.35 eV, to 4.52 eV, which the shift makes 5.40 eV. It narrows r²SCAN's band gap by 0.35 eV, and the same change turns the 5.75 eV in HSE06 into 5.40 eV.", "Up to 12 eV, the mean ε₂, smoothed, has 5 peaks, of which the lowest in energy and the most prominent are 2.9 at 5.8 eV, 4.2 at 6.6 eV, 2.8 at 9.7 eV and 3.3 at 10.6 eV.", "Without the coupling, by the same functional and shift, absorption would reach 1 per μm at 5.75 eV, which is at its band gap of 5.75 eV; the index at 589 nm would be 1.53; the Abbe number would be 30.1; a film's efficiency would be 0.0%."]}, "run_times": {"this_property": ["HSE06 single point with band energies (8 atoms, 3×3×3 k-mesh, bands at 3 k-points): 8 s on 16 vCPUs (AMD EPYC).", "r²SCAN+SOC single point with band energies (8 atoms, 4×4×4 k-mesh, with a search for the band edges over many further k-points): 7 s on 16 vCPUs (AMD EPYC).", "r²SCAN+SOC single point with independent-particle optics (8 atoms, 5×5×5 k-mesh, 30×30×30 k-mesh for the optics, 74 empty bands): 12 min on 16 vCPUs (AMD EPYC).", "r²SCAN single point with independent-particle optics (8 atoms, 5×5×5 k-mesh, 30×30×30 k-mesh for the optics, 37 empty bands): 64 s on 16 vCPUs (AMD EPYC).", "r²SCAN single point with independent-particle optics (8 atoms, 5×5×5 k-mesh, 37 empty bands): 45 s on 4 vCPUs (AMD EPYC).", "Together these used 3.7 vCPU-hours."]}}